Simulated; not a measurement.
{"formula": "Pd2Al", "space_group": "Pnma", "property": "relaxed structure and ground state", "method": {"name": "PBE", "program": "VASP 6.6.1", "in_general": "The crystal is relaxed with density functional theory in VASP, a plane-wave PAW code, using PBE, a GGA functional, with spin. DFT starts from a learned potential's guess (PET-MAD or PET-OMat) where that lies near the starting structure, and from the starting structure too where the guess goes far. A few collinear magnetic orders are tried wherever a moment survives, and the relaxation keeps the starting symmetry unless such an order lowers it. All this is at 0 K, for perfectly ordered crystals, without zero-point energy, spin–orbit coupling, a Hubbard U or long-range dispersion forces. VASP gives the energies, forces and stresses, and our own optimiser moves the atoms and the cell, with the stress corrected for the finite cutoff."}, "values": {"volume_Å3_per_atom": 14.72, "density_g_per_cm3": 9.02, "formation_energy_eV_per_atom": -0.822, "band_gap_eV": 0.0, "magnetic_order": "none"}, "structure": {"cell": {"a": 5.478, "b": 4.097, "c": 7.871}, "sites": [["Pd", "4c", 0.0419, 0.25, 0.2111], ["Pd", "4c", 0.1656, 0.25, 0.5664], ["Al", "4c", 0.1969, 0.25, 0.8943]], "relaxed_in": "PBE", "starting_structure": "a calculated one from the Materials Project", "before_relaxation": {"space_group": "Pnma", "cell": {"a": 5.42, "b": 4.072, "c": 7.813}, "sites": [["Pd", "4c", 0.0426, 0.25, 0.2118], ["Pd", "4c", 0.1658, 0.25, 0.5661], ["Al", "4c", 0.1946, 0.25, 0.8949]]}}, "notes_on_the_results": {"notes": ["Relaxed Pd₂Al: space group Pnma, 12 atoms in the primitive cell, 14.72 Å³ per atom, 9.02 g/cm³", "Neighbours: Pd1 has 5 Al (2 at 2.57, 1 at 2.63 and 2 at 2.88 Å) and 8 Pd at 2.81 to 3.00 Å. Pd2 has 5 Al (2 at 2.57, 2 at 2.59 and 1 at 2.93 Å) and 8 Pd at 2.84 to 3.00 Å. Al has 10 Pd at 2.57 to 2.93 Å. The shortest Al–Al distance is 3.41 Å.", "Formation energy: −0.822 eV per atom, from fcc Pd (space group Fm-3m, ferromagnetic in PBE, unlike the real metal) and fcc Al (space group Fm-3m).", "Magnetism: no moments. No lower state came from starting with parallel spins.", "Band gap (PBE): none, so it is a metal. The density of states at the Fermi level, averaged over about 0.1 eV, is 0.40 per eV per atom."]}, "run_times": {"this_calculation": ["VASP, PBE single point, 4 runs (12 atoms): from 60 s (120 k-points, light settings) to 2.1 min (280 k-points) on 16 vCPUs, summing to 5.6 min.", "The learned potential PET-OMat, finite-difference Hessian to precondition DFT's relaxation (12 atoms): 11 s on 4 vCPUs (AMD EPYC).", "VASP, PBE relaxation (12 atoms, 120 k-points, 3 steps): 3.3 min on 16 vCPUs (AMD EPYC).", "VASP, PBE single point with band energies (12 atoms, 240 k-points, bands at 137 k-points): 4.6 min on 16 vCPUs (AMD EPYC).", "Together these used 3.6 vCPU-hours."]}}